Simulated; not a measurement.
{"formula": "Nb2VGe6", "space_group": "C222", "property": "electric field gradients and quadrupole couplings", "method": {"name": "r²SCAN", "program": "dft", "known_error": "In our tests on 74 crystals, none a known magnet or with a U, 83 quadrupole couplings lay typically 10% from the measured ones, but small ones can be far off, and in four salts with nearly degenerate d orbitals Fe's Mössbauer splittings were mostly 1.6 to 3 times too large."}, "notes": ["The gradients are for atoms at rest. Vzz is the tensor's principal value of largest size. A coupling is the size of eQVzz/h, for the isotope's tabulated quadrupole moment Q (Stone, IAEA, INDC(NDS)-0833, 2021). A site's number counts its element's sites in the structure's order.", "The gradients are those of the magnetic state, whose order, uneven filling of the orbitals or slight distortion can give a site a gradient or an asymmetry that the structure's symmetry forbids. Where it makes a site's atoms differ, the largest is given. An NQR line leaves out the hyperfine field of that order, which would split it.", "The remaining notes are on the crystal's structure and ground state.", "r²SCAN can give a metal moments that are too large, or that the real one lacks, and can choose the wrong order."], "caution": "Some of these results are doubtful; see the notes after them.", "values": {"sites": {"Nb": {"Vzz_1e21_V_per_m2": 1.61, "asymmetry": 0.01, "Vzz_axis": "at 82° to its shortest bond (to Ge)", "isotope": "93Nb", "quadrupole_coupling_size_MHz": 12.4, "highest_NQR_line_MHz": 2.07}, "V": {"Vzz_1e21_V_per_m2": 0.78, "asymmetry": 0.14, "isotope": "51V", "quadrupole_coupling_size_MHz": 0.98, "highest_NQR_line_MHz": 0.21}, "Ge1": {"Vzz_1e21_V_per_m2": -10.3, "asymmetry": 0.31, "isotope": "73Ge", "quadrupole_coupling_size_MHz": 48.9, "highest_NQR_line_MHz": 8.09}, "Ge2": {"Vzz_1e21_V_per_m2": -7.37, "asymmetry": 0.85, "isotope": "73Ge", "quadrupole_coupling_size_MHz": 34.9, "highest_NQR_line_MHz": 5.46}}}, "structure": {"cell": {"a": 4.9, "b": 8.571, "c": 6.714}, "sites": [["Nb", "4k", 0.25, 0.25, 0.665], ["V", "2a", 0, 0, 0], ["Ge", "4g", 0, 0.3371, 0], ["Ge", "8l", 0.2505, 0.0802, 0.3282]], "relaxed_in": "r²SCAN", "starting_structure": "a calculated one from the Alexandria database"}, "ground_state": {"method": "r²SCAN", "program": "dft", "energy_above_hull_meV_per_atom": 43, "magnetic_order": "antiferromagnetic"}, "notes_on_the_results": {"notes": ["Among the atoms of Nb, Vzz lies along 2 different directions.", "By Löwdin's projections, Nb's d orbitals hold 4.52 electrons, and dxy + dx²−y² − (dxz + dyz)/2 − dz² is +0.06, with z along the axis of Vzz. These counts move charge from anions to cations, so they compare only between sites with like neighbours, and to about 0.03 electron. A positive imbalance makes Vzz more positive, but uneven p orbitals, which aren't counted, often outweigh it.", "At V, Ge1 and Ge2, a coarser mesh of k-points may change the gradient by up to a quarter, or by 0.04 × 10²¹ V/m² where it is small.", "Where the asymmetry is near 1, Vzz's sign and axis say little."]}, "run_times": {"this_property": ["r²SCAN single point with electric field gradients, 2 runs (18 atoms, spin-polarised): 74 s (300 k-points) and 2.0 min (700 k-points) on 16 vCPUs (AMD EPYC).", "r²SCAN single point (18 atoms, 300 k-points, spin-polarised): 85 s on 16 vCPUs (AMD EPYC).", "Together these used 75 vCPU-minutes."]}}